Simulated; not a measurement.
{"property": "binding of a point defect to a dislocation", "host": "SiC", "host_structure": "zinc-blende", "dislocation": "Lomer edge dislocation", "burgers_vector": "1/2⟨110⟩, 3.08 Å long", "line": "⟨110⟩", "glide_plane": "{001}", "core": "Si core", "form": "5/7 ring (rings as seen along the line)", "defect": "P in place of Si", "series": ["Substitutes for Si, and its vacancy, at the Lomer edge dislocation (Si core) in 3C-SiC, by defect", "P in place of Si at the dislocations of 3C-SiC, by dislocation"], "definition": "The defect's energy in the perfect crystal less that at its best place found at the core, each over the same cell without it, so that a positive value means attraction. The defect is defined by the atoms added and removed, and may take any shape. The main value has the Fermi level at the middle of each method's own gap, and on each side the charge that HSE06 makes stable there, among those found. The cores' own bands keep their filling.", "cell": "A periodic cell of 560 atoms, 12.3 Å long along the line, has two straight dislocations of opposite sign. Each lies 15 Å from the nearest other, and the cell was strained to cancel its mean stress, except along the line. The two cores are chemically unlike. One dislocation takes the defect.", "method": "Plane-wave PAW DFT in our DFT code, at 0 K, with no vibrations or spin–orbit coupling. Every run has a cutoff of 330 eV (the middle of its fade, and below the program's default for many elements) and Gaussian smearing of 0.01 eV. r²SCAN relaxed the structures, at its own lattice. The values in HSE06 and a dielectric-dependent r²SCAN hybrid (15.3% exact exchange, which is 1/ε∞ in r²SCAN) are single points on those. Each supercell's energy follows our DFT code's search for lower electronic states, magnetic ones included. The reference is a perfect supercell of 576 atoms with the same length along the line. Forces are under 0.02 eV/Å, at the k-point (¼, ¼, ¼). Charged cells have Kumagai and Oba's correction, with r²SCAN's static permittivity (a mean of 9.8), and the two cells are aligned by the potential at the atoms farthest from the cores. A charge counts only where our own test finds its carriers bound to the defect, and not spread through the cell or along a core. A carrier that only a hybrid's own relaxation would trap is missed.", "search": "At the core the learned potential PET-MAD made 53 relaxations, from unlike sites and from random leaps. At each charge of the main search another learned potential relaxed 30 starts. DFT relaxed 9 structures: the lowest of those and some sites picked for their strain or bonding, and at other charges its own lowest and some with a bond opened. The perfect crystal was searched likewise, with 3 in DFT.", "known_errors": "This kind of calculation missed its small check against measurements. In Si, r²SCAN binds neutral O 44% and neutral B 90% more strongly than measured, and neutral Au 53% more weakly, though measurements average over sites. A weaker check of sites, mostly against images of nitride alloys, passed with 9 of 10: in eight cases in GaN, AlN and diamond (four from one experiment) r²SCAN puts the solute on the observed side of the core, as its size alone would, and in GaN it picks the dislocation that gathers more Al, but not the one that gathers more Mg. Binding energies in other hosts, and the charge levels, are unchecked. In 15 repeats, a cell with 1.8 times the atoms changed r²SCAN's binding by 0.025 eV (3%) on average, and by up to 0.08 eV (20%) for a charged dopant in GaAs. In 5, a longer line changed it by 0.016 eV (1%) on average. In 29 random cases, two searches from different seeds, one twice as wide and neither with exchanges of atoms, gave main values within 0.05 eV in 25. For a vacancy and an interstitial in SiC they differed by 0.6 and 0.7 eV (19 and 66%). In 6 cases the energy at some charge differed by over 0.1 eV, so the other charges and the levels are less sure. On 67 bindings in 14 semiconductors, r²SCAN in VASP differed by 0.024 eV (2%) on average, and at most by 0.18 eV (43%), for Cu in InP. That leaves out five in which VASP ended in another spin state, and those in which it gave no value. In 58 tests of r²SCAN, PBEsol and RPBE on small cells, these settings gave forces within 0.5% of those at 600 eV with the default cores.", "doubts": ["Some of these results are doubtful; see the notes after them."], "charge": {"at_the_core": 1, "in_the_perfect_crystal": 1}, "binding_energy_eV": {"r²SCAN": 0.84, "HSE06": 0.8, "dielectric-dependent r²SCAN hybrid": 0.85}, "agreement": "All find attraction. They span 0.05 eV, or 6% of their mean size.", "by_charge": {"+1": {"r²SCAN at the core": "3 C + 1 Si at 1.77–2.30 Å, 0.0 μB", "r²SCAN in the perfect crystal": "4 C at 1.82 Å, 0.0 μB", "binding_eV": {"r²SCAN": 0.84, "HSE06": 0.8}}, "0": {"r²SCAN at the core": "leaves electrons in a band", "r²SCAN in the perfect crystal": "leaves electrons in a band"}, "−1": {"r²SCAN at the core": "leaves electrons in a band", "r²SCAN in the perfect crystal": "leaves electrons in a band"}}, "charge_levels": {"about": "Transitions between the charges that count, in eV above the perfect crystal's valence edge, so with no shallow, hydrogen-like ones. HSE06 has only the charges that r²SCAN makes stable in or near its gap, at the core or in the crystal. The core's are given only within the window in which the clean core stays neutral, as judged by the clean array's bands and by opening a bond to trap two carriers.", "r²SCAN": {"crystal's_gap": 1.72, "in_the_perfect_crystal": "none found", "window": [0.34, 1.66], "at_the_core": "none found", "binding_eV_with_the_Fermi_level_at_the_window's_ends": [0.84, 0.84]}, "HSE06": {"crystal's_gap": 2.23, "in_the_perfect_crystal": "none found", "window": [0.34, 2.18], "at_the_core": "none found", "binding_eV_with_the_Fermi_level_at_the_window's_ends": [0.8, 0.8]}}, "by_place": {"about": "r²SCAN's binding at each unlike place that it relaxed, with the charge +1 there and in the perfect crystal. ", "columns": ["x from the core's middle (Å)", "y", "the clean site's volume (% over the crystal's)", "nearest atoms", "binding (eV)"], "rows": [[-1.1, -2.2, 13.5, "3 C + 1 Si at 1.77–2.30 Å", 0.84], [0.0, -4.3, -11.1, "4 C at 1.74–1.78 Å", 0.68], [-7.8, 4.9, 0.0, "4 C at 1.79–1.84 Å", 0.02, "between the dislocations"], [-3.3, 2.6, 5.4, "4 C at 1.83–1.91 Å", -0.06], [-2.0, 0.3, 14.5, "4 C at 1.82–2.22 Å", -0.31]]}, "structures_in_r²SCAN": {"about": "Of the main states. Atoms are given in Å from the guest, with z along the line, and at the core y normal to {001}. The crystal's nearest neighbours are 1.89 Å apart. A Löwdin charge depends on its basis, and suits only a comparison of the two places.", "clean_core": {"period_ang": 3.08, "in_6.16_ang_of_line": {"rings_of_3_4_5_or_7_atoms": {"5": 4, "7": 4}, "atoms_without_their_four_usual_neighbours": {"Si bonded to 3 C and 1 Si": 4}}, "shortest_and_longest_bonds_ang": {"Si–C": [1.8, 2.18], "Si–Si": [2.3, 2.3]}, "least_and_greatest_bond_angle_deg": [97, 129]}, "at_the_core": {"ang_from_the_core's_middle": 2.5, "side": "the extra half-plane's (compressed)", "clean_site's_Voronoi_volume_percent_over_the_crystal's": 13.5, "clean_site's_neighbours": {"C": 3, "Si": 1}, "electron's_potential_energy_at_the_clean_site_over_the_far_atoms'_eV": 0.55, "nearest_atoms": "3 C + 1 Si at 1.77–2.30 Å", "ang_off_its_site": 0.02, "host_atoms_that_moved_over_0.3_bonds": 0, "Lowdin_charge_e": 0.97, "moment_added_to_the_cell_muB": 0.0, "charge_correction_eV": 0.09, "atoms": ["P 0.00 0.00 0.00", "C -1.09 1.39 0.00", "C -0.27 -0.97 -1.49", "C -0.27 -0.97 1.49", "Si 2.30 0.00 0.00", "Si 1.15 -2.13 -1.53", "Si 1.15 -2.13 1.53", "Si -2.89 0.36 0.00", "Si -0.79 2.50 1.55", "Si -0.79 2.50 -1.56", "Si -1.81 -1.96 1.53", "Si -1.81 -1.96 -1.53", "Si 0.00 0.03 3.08", "Si 0.00 0.03 -3.08", "C 2.54 -0.99 1.54", "C 2.54 -0.99 -1.54", "C 1.14 -3.13 0.00"]}, "in_the_perfect_crystal": {"nearest_atoms": "4 C at 1.82 Å", "ang_off_its_site": 0.0, "host_atoms_that_moved_over_0.3_bonds": 0, "Lowdin_charge_e": 1.29, "moment_added_to_the_cell_muB": 0.0, "charge_correction_eV": 0.09, "atoms": ["P 0.00 0.00 0.00", "C -1.72 -0.61 0.00", "C 0.00 1.82 0.00", "C 0.86 -0.61 -1.49", "C 0.86 -0.61 1.49", "Si -2.67 0.01 1.56", "Si -2.67 0.01 -1.56", "Si -0.90 2.51 -1.56", "Si -0.90 2.51 1.56", "Si 2.68 0.01 -1.53", "Si 0.88 -2.53 -1.53", "Si 0.88 -2.53 1.53", "Si -1.77 -2.53 0.00", "Si 2.68 0.01 1.53", "Si 1.80 2.51 0.00", "Si -0.02 0.01 -3.09", "Si -0.02 0.01 3.09"]}}, "notes_on_the_results": {"doubts": ["So whatever happens over about 5 Å from a core may owe more to the cell than to a lone dislocation."]}, "run_times": ["r²SCAN relaxation of the host alone in the dipole's cell, with a search for lower electronic states, in our DFT code (560 atoms): 261 s on 16 vCPUs (AMD EPYC).", "a search of a defect's sites and shapes, with the learned potential PET-MAD, 2 runs (560 to 576 atoms): 201 to 383 s each on 16 vCPUs (AMD EPYC, Intel Xeon).", "r²SCAN relaxation of the defect in the dipole's cell, with a search for lower electronic states, in our DFT code, 9 runs (560 atoms): 17 to 37 s each on one H100.", "relaxations with a learned potential, and not DFT, 6 runs (560 to 576 atoms): 4 to 8 s each on one shared H100.", "HSE06 single point of the defect in the dipole's cell, with a search for lower electronic states, in our DFT code, 2 runs (560 atoms): 29 to 30 s each on one H100.", "HSE06 single point of the host alone in the dipole's cell, with a search for lower electronic states, in our DFT code (560 atoms): 32 s on one H100.", "r²SCAN relaxation of carriers that the clean core traps, in the dipole's cell, with a search for lower electronic states, in our DFT code, 2 runs (560 atoms): 277 to 365 s each on 16 vCPUs (AMD EPYC).", "dielectric-dependent r²SCAN hybrid single point of the defect in the dipole's cell, with a search for lower electronic states, in our DFT code (560 atoms): 38 s on one H100.", "dielectric-dependent r²SCAN hybrid single point of the host alone in the dipole's cell, with a search for lower electronic states, in our DFT code (560 atoms): 39 s on one H200.", "r²SCAN relaxation of the host alone in the perfect supercell, with a search for lower electronic states, in our DFT code (576 atoms): 245 s on 16 vCPUs (AMD EPYC).", "r²SCAN relaxation of the defect in the perfect supercell, with a search for lower electronic states, in our DFT code, 3 runs (576 atoms): 17 to 35 s each on one H100.", "HSE06 single point of the defect in the perfect supercell, with a search for lower electronic states, in our DFT code (576 atoms): 29 s on one H100.", "HSE06 single point of the host alone in the perfect supercell, with a search for lower electronic states, in our DFT code (576 atoms): 29 s on one H200.", "dielectric-dependent r²SCAN hybrid single point of the defect in the perfect supercell, with a search for lower electronic states, in our DFT code (576 atoms): 39 s on one H100.", "dielectric-dependent r²SCAN hybrid single point of the host alone in the perfect supercell, with a search for lower electronic states, in our DFT code (576 atoms): 36 s on one H200."]}